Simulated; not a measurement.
{"formula": "Ba2ThS4", "space_group": "Pbam", "property": "relaxed structure and formation energy", "method": {"name": "r²SCAN+rVV10", "program": "our DFT code"}, "notes": ["A learned potential took the relaxation's first steps, and DFT finished it. No distortion of lower symmetry was looked for, except any that an order of spins or orbitals brings, so the crystal may be unstable against one.", "The values with spin–orbit coupling rest on a further run, with no atom moved. All the others leave it out. In our tests on ThN and ThTe, the coupling raised the formation energy by 0.01 eV per atom in our DFT code, but by 0.06 and 0.03 in VASP.", "The hull is built from a list of measured and predicted phases of these elements, in the same method. Most of those were relaxed by a learned potential and then loosely by DFT, which in a few left the potential's cell as it was.", "In our tests the cohesive energies of Th to Cm missed by up to 1 eV per atom.", "A label such as S1 counts that element's sites, in the structure's order.", "The formation energy is relative to bcc Ba, fcc Th and orthorhombic S₈.", "Our list of phases has no other structure of this formula, so none was compared.", "Thorium has no stable isotope, so this crystal is radioactive.", "The gap in r²SCAN+rVV10 is typically 20 to 30% too narrow, by our tests."], "structure": {"cell": {"a": 7.735, "b": 12.55, "c": 4.379}, "sites": [["Ba", "4g", 0.0788, 0.3186, 0], ["Th", "2b", 0, 0, 0.5], ["S", "4g", 0.2219, 0.0494, 0], ["S", "4h", 0.1364, 0.7992, 0.5]], "relaxed_in": "r²SCAN+rVV10", "before_relaxation": {"source": "a calculated one from the Alexandria database", "space_group": "Pbam", "cell": {"a": 7.789, "b": 12.738, "c": 4.406}, "sites": [["Ba", "4g", 0.0788, 0.3185, 0], ["Th", "2b", 0, 0, 0.5], ["S", "4g", 0.2203, 0.0479, 0], ["S", "4h", 0.1349, 0.8011, 0.5]]}}, "values": {"formation_energy_eV_per_atom": -2.42, "energy_above_hull_meV_per_atom": 14, "cohesive_energy_eV_per_atom": 5.72, "band_gap_eV": 2.79, "gap_is_direct": false, "least_direct_gap_eV": 2.82, "density_g_per_cm3": 4.96, "volume_Å3_per_atom": 30.36, "magnetic_order": "none", "formation_energy_with_spin_orbit_eV_per_atom": -2.42, "band_gap_with_spin_orbit_eV": 2.71, "least_direct_gap_with_spin_orbit_eV": 2.79, "dimensions_of_bonding": 3, "is_polar": false, "nearest_neighbours_Å": {"Th–S": 2.73, "Ba–S": 3.12}, "neighbours": {"Ba": "7 S at 3.12 to 3.55 Å", "Th": "6 S (2 at 2.73 and 4 at 2.85 Å) [ThS₆ octahedron, angles 80 to 100°]", "S1": "2 Th at 2.85 Å (100° apart) and 3 Ba (1 at 3.22, 1 at 3.28 and 1 at 3.55 Å)", "S2": "1 Th at 2.73 Å and 4 Ba at 3.12 Å"}, "lowest_mixture_of_other_formulas": [{"formula": "BaTh2S5", "space_group": "P2_1/c", "share_of_atoms": 0.571, "formation_energy_eV_per_atom": -2.423, "structure_is_from": "the Materials Project"}, {"formula": "BaS", "space_group": "Fm-3m", "share_of_atoms": 0.429, "formation_energy_eV_per_atom": -2.448, "structure_is_from": "the Materials Project"}], "energy_above_that_mixture_meV_per_atom": 14}, "notes_on_the_results": {"notes": ["Through its 7 S, Ba shares faces with 2 Ba, edges with 3 Ba and 4 Th, and corners with 6 Ba and 2 Th. Through its 6 S, Th shares edges with 8 Ba and 2 Th, and corners with 4 Ba.", "The relaxed crystal is itself among the listed phases, one from Alexandria.", "No moments survive from a start with parallel spins.", "The band gap is indirect, from the zone-boundary point k = (0, 0, 0.5) to Γ. The least direct gap lies at Γ. Here k is in the reciprocal axes of the conventional cell."], "on_the_method": {"known_error": "On compounds with a large volume per atom in our tests, it missed measured formation enthalpies by 0.06 eV per atom and volumes by 1.7% on average. Its competing phases and elements may have used any of our builds. Put on one zero, their energies agreed within 0.13 meV per atom in nine of ten, but about one magnetic run in fifty ended in another state."}}, "run_times": {"relaxation_and_ground_state": ["The learned potential PET-MAD, first guess at the structure, which DFT may not use (14 atoms): 13 s on 4 vCPUs (Intel Xeon).", "Our DFT code, r²SCAN+rVV10 single point (14 atoms, 30 k-points, spin-polarised): 19 s on 16 vCPUs (Intel Xeon).", "Our DFT code, r²SCAN+rVV10 single point, 2 runs (14 atoms): 8 s (16 k-points) and 19 s (135 k-points) on 4 vCPUs (Intel Xeon).", "Our DFT code, r²SCAN+rVV10 relaxation (14 atoms, 30 k-points, 5 steps): 27 s on 4 vCPUs (Intel Xeon Platinum 8375C).", "Our DFT code, r²SCAN+rVV10 single point with band energies, 2 runs (14 atoms, 30 k-points): 13 s (bands at 9 k-points) and 17 s (bands at 49 k-points) on 4 vCPUs.", "Our DFT code, r²SCAN+rVV10+SOC single point with band energies (14 atoms, 16 k-points, bands at 11 k-points): 3 s on one H100 GPU.", "Together these used 12 vCPU-minutes and 3 s of an H100."]}}